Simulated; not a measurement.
{"material": "P6₃/mmc Os(0001) on P6₃/mmc Pr(0001)", "family": "joints between two conductors", "design": {"substrate": "Pr", "film": "Os", "fit": 1}, "method": "One abrupt interface between two stoichiometric slabs in vacuum, at 0 K, with the film strained to the substrate. Indices are on the axes of each space group's standard setting. Each crystal was relaxed beforehand in r²SCAN+rVV10 in VASP. The learned potential PET-MAD ranked its faces and endings, and with D3 chose the arrangement, and but for magnetic metals and some other magnets set the film's thinning and inner displacements and each slab's far face, which DFT holds as they are. r²SCAN+rVV10 in our DFT code (PAW, 480 eV, dipole correction) relaxed up to 6 Å on each side of the interface, and the same atoms of each slab alone, for up to three pairs of endings. The values are those of the pair with the highest work of separation less the cost of its two cuts, which is the potential's less what the bare slabs gain in DFT.", "check_against_measurements": {"summary": "The works were compared with published values for 30 pairs. The 6 pairs of solid elements, whose values rest on estimated surface energies, were 0.27 J/m² off (root mean square), but the 24 of a metal on a carbide, nitride or boride, mostly measured as liquid drops and then raised by 28% (the median by which the solid metals' calculated surface energies exceed their liquids' measured surface tensions), were 1.3 J/m² too high on average, and their differences hardly beat predicting none (1.15 against 1.26 J/m²). The work functions of 41 faces, nearly all of elements, were 0.31 eV off, and 0.11 eV too low on average. Works between other compounds, and the distance, are unchecked. About a fifth of the library was added after this comparison: most of its magnets, ordered alloys and semimetals, every crystal of over 24 atoms, and those with Pr, Nd or a noble gas.", "properties": {"work of separation": {"bar": "missed, with an error in a change of 1.18 J/m², against a bar of 0.45 and 1.44 for predicting no change", "least_change_taken_as_resolved": "1.45 J/m²"}, "contact potential": {"bar": "missed, with an error in a change of 0.41 eV, against a bar of 0.30 and 0.82 for predicting no change", "least_change_taken_as_resolved": "0.45 eV"}}}, "warnings": ["The 4f electrons of Pr are held in the core, as for a trivalent atom, by pslibrary's PAW files with an added f projector that was set by agreement with VASP.", "Nothing tests how far the two crystals would react in time, or whether this interface could be grown. Other faces, endings or oxygen contents can give very different values."], "caution": "Some of these results are doubtful; see the notes after them.", "substrate": {"formula": "Pr", "space_group": "P6_3/mmc", "lattice_lengths_A": [3.727, 3.727, 11.948], "face": "(0001)", "cells_in_the_ending": 1, "outer_planes_before_relaxing": "Pr, Pr at 3.0 Å", "bare_work_function_eV": 3.38}, "film": {"formula": "Os", "space_group": "P6_3/mmc", "lattice_lengths_A": [2.728, 2.728, 4.315], "face": "(0001)", "cells_in_the_ending": 1, "outer_planes_before_relaxing": "Os, Os at 2.2 Å", "note": "The lattice lengths are the unstrained crystal's, and the bare levels the strained film's.", "bare_work_function_eV": 5.47}, "fit": "13 cells of Os(0001) on 7 of Pr(0001), with [2-750] along [5-4-10], in 84.2 Å² and 106 atoms; the film is strained by +0.2% and +0.2% in the plane and +0.0% along its normal", "values": {"work_of_separation_J_per_m2": 3.72, "shortest_distance_across_A": 2.78, "contact_potential_eV": 2.08}, "standard_errors": {}, "definitions": {"work_of_separation_J_per_m2": "The energy to part the interface into two relaxed slabs, with the film still strained.", "shortest_distance_across_A": "The shortest distance between an atom of the substrate and one of the film.", "contact_potential_eV": "The film's work function less the substrate's, on the bare faces that join."}, "search": ["the learned potential PET-MAD, with D3's dispersion, relaxed 32 placings, and has a work of separation of 3.61 J/m² for this one", "Pr ends, before relaxing and in one cell of its face, in Pr, Pr at 3.0 Å", "Os ends, before relaxing and in one cell of its face, in Os, Os at 2.2 Å", "the potential has no spin, and was given La in place of Pr"], "other_endings": [], "bonding": "shortest distance across 2.78 Å (Os–Pr, the film's atom first); contacts within 1.17 times their covalent radii and 0.7 Å of both atoms' shortest: Os–Pr 22.6 per nm² at 2.78–3.54 Å", "structure": {"cell_A": [[-1.864, 9.683, 0.0], [-7.454, -6.456, 0.0], [0.0, 0.0, 35.84]], "symbols": "Pr Pr Pr Pr Pr Pr Pr Pr Pr Pr Pr Pr Pr Pr Pr Pr Pr Pr Pr Pr Pr Pr Pr Pr Pr Pr Pr Pr Os Os Os Os Os Os Os Os Os Os Os Os Os Os Os Os Os Os Os Os Os Os Os Os Os Os Os Os Os Os Os Os Os Os Os Os Os Os Os Os Os Os Os Os Os Os Os Os Os Os Os Os Os Os Os Os Os Os Os Os Os Os Os Os Os Os Os Os Os Os Os Os Os Os Os Os Os Os", "substrate_atoms": 28, "positions_from_the_learned_potential_A": [[-5.59, -1.08, 6.97], [-5.58, -3.24, 9.75], [-5.38, 5.48, 12.7], [-8.26, 3.88, 15.57], [-7.45, 2.15, 6.97], [-7.44, -0.01, 9.75], [-5.4, -0.94, 12.63], [-0.79, 3.81, 15.56], [-3.72, 2.15, 6.97], [-3.72, -0.01, 9.75], [-1.69, -0.99, 12.76], [-4.58, -2.64, 15.6], [-5.59, 5.37, 6.97], [-5.58, 3.22, 9.75], [-3.56, 2.23, 12.8], [-6.33, 0.62, 15.58], [-7.45, -4.31, 6.97], [-9.31, 3.22, 9.75], [-7.27, 2.28, 12.76], [-2.61, 7.1, 15.66], [-1.86, 5.37, 6.97], [-1.85, 3.22, 9.75], [-7.25, -4.19, 12.73], [-2.63, 0.65, 15.6], [-1.86, -1.08, 6.97], [-3.72, 6.45, 9.75], [-1.7, 5.5, 12.76], [-4.48, 3.85, 15.57], [-4.57, -1.41, 28.87], [-6.01, -2.07, 26.79], [-4.58, -1.41, 24.61], [-6.01, -2.08, 22.45], [-4.58, -1.41, 20.27], [-6.04, -2.05, 18.14], [-6.15, -3.64, 28.87], [-7.58, -4.31, 26.79], [-6.15, -3.64, 24.61], [-7.58, -4.3, 22.45], [-6.15, -3.64, 20.25], [-7.58, -4.31, 18.1], [-5.29, 5.79, 28.87], [-6.72, 5.13, 26.79], [-5.29, 5.79, 24.61], [-6.73, 5.13, 22.45], [-5.31, 5.8, 20.28], [-6.71, 5.11, 18.14], [-0.27, 0.58, 28.87], [-1.71, -0.08, 26.79], [-0.28, 0.58, 24.61], [-1.71, -0.07, 22.45], [-0.27, 0.59, 20.29], [-1.66, -0.12, 18.15], [-6.87, 3.56, 28.87], [-8.3, 2.9, 26.79], [-6.87, 3.56, 24.61], [-8.3, 2.91, 22.46], [-6.86, 3.56, 20.28], [-8.29, 2.85, 18.18], [-4.14, 3.31, 28.87], [-5.58, 2.65, 26.79], [-4.15, 3.31, 24.61], [-5.58, 2.65, 22.45], [-4.15, 3.31, 20.27], [-5.59, 2.64, 18.14], [-3.71, 8.03, 28.87], [-3.28, -2.32, 26.79], [-3.72, 8.03, 24.61], [-3.3, -2.32, 22.46], [-3.74, 8.04, 20.34], [-3.24, -2.29, 18.17], [-8.44, 1.32, 28.87], [-2.42, 7.12, 26.79], [-8.45, 1.32, 24.61], [-2.43, 7.12, 22.47], [-8.43, 1.33, 20.36], [-2.42, 7.11, 18.31], [-5.72, 1.08, 28.87], [-7.15, 0.41, 26.79], [-5.72, 1.07, 24.61], [-7.14, 0.41, 22.46], [-5.71, 1.08, 20.28], [-7.19, 0.4, 18.2], [-3.0, 0.83, 28.87], [-4.43, 0.16, 26.79], [-3.0, 0.83, 24.61], [-4.43, 0.16, 22.44], [-3.0, 0.83, 20.25], [-4.44, 0.15, 18.13], [-2.57, 5.54, 28.87], [-4.0, 4.88, 26.79], [-2.57, 5.54, 24.61], [-4.02, 4.87, 22.46], [-2.58, 5.52, 20.35], [-4.0, 4.92, 18.17], [-7.3, -1.16, 28.87], [-1.28, 4.63, 26.79], [-7.3, -1.16, 24.61], [-1.28, 4.62, 22.46], [-7.3, -1.17, 20.31], [-1.31, 4.67, 18.18], [-1.42, 3.06, 28.87], [-2.85, 2.4, 26.79], [-1.42, 3.06, 24.61], [-2.86, 2.4, 22.44], [-1.42, 3.05, 20.27], [-2.86, 2.42, 18.11]], "relaxed_positions_A": [[-5.59, -1.08, 6.97], [-5.58, -3.24, 9.75], [-5.61, 5.47, 12.75], [-7.49, 4.38, 15.82], [-7.45, 2.15, 6.97], [-7.44, -0.01, 9.75], [-5.63, -0.99, 12.76], [-0.11, 4.3, 15.79], [-3.72, 2.15, 6.97], [-3.72, -0.01, 9.75], [-1.9, -0.98, 12.76], [-3.82, -2.09, 15.83], [-5.59, 5.37, 6.97], [-5.58, 3.22, 9.75], [-3.74, 2.25, 12.8], [-5.66, 1.11, 15.81], [-7.45, -4.31, 6.97], [-9.31, 3.22, 9.75], [-7.47, 2.23, 12.77], [-1.92, 7.6, 15.8], [-1.86, 5.37, 6.97], [-1.85, 3.22, 9.75], [-7.46, -4.23, 12.77], [-1.98, 1.17, 15.92], [-1.86, -1.08, 6.97], [-3.72, 6.45, 9.75], [-1.89, 5.49, 12.79], [-3.79, 4.35, 15.81], [-3.81, -0.95, 29.17], [-5.24, -1.61, 27.08], [-3.81, -0.95, 24.9], [-5.24, -1.6, 22.71], [-3.81, -0.95, 20.56], [-5.28, -1.59, 18.44], [-5.39, -3.18, 29.17], [-6.82, -3.84, 27.08], [-5.39, -3.18, 24.9], [-6.82, -3.83, 22.71], [-5.38, -3.18, 20.56], [-6.83, -3.85, 18.44], [-4.53, 6.25, 29.17], [-5.96, 5.59, 27.08], [-4.53, 6.25, 24.9], [-5.96, 5.6, 22.7], [-4.54, 6.26, 20.58], [-5.94, 5.6, 18.43], [0.49, 1.04, 29.17], [-0.94, 0.38, 27.08], [0.49, 1.04, 24.9], [-0.95, 0.4, 22.71], [0.5, 1.05, 20.58], [-0.88, 0.35, 18.47], [-6.1, 4.02, 29.17], [-7.54, 3.36, 27.08], [-6.11, 4.02, 24.9], [-7.54, 3.38, 22.71], [-6.1, 4.03, 20.57], [-7.53, 3.32, 18.49], [-3.38, 3.77, 29.17], [-4.81, 3.11, 27.08], [-3.38, 3.77, 24.9], [-4.81, 3.12, 22.7], [-3.38, 3.78, 20.56], [-4.82, 3.1, 18.43], [-2.95, 8.49, 29.17], [-2.52, -1.86, 27.08], [-2.95, 8.49, 24.9], [-2.53, -1.85, 22.71], [-2.96, 8.5, 20.61], [-2.47, -1.84, 18.46], [-7.68, 1.78, 29.17], [-1.66, 7.58, 27.08], [-7.68, 1.78, 24.9], [-1.66, 7.59, 22.72], [-7.67, 1.79, 20.63], [-1.66, 7.58, 18.57], [-4.96, 1.54, 29.17], [-6.39, 0.87, 27.08], [-4.96, 1.53, 24.9], [-6.38, 0.88, 22.72], [-4.95, 1.54, 20.57], [-6.4, 0.87, 18.52], [-2.23, 1.29, 29.17], [-3.67, 0.62, 27.08], [-2.23, 1.29, 24.9], [-3.66, 0.64, 22.7], [-2.24, 1.29, 20.54], [-3.69, 0.61, 18.43], [-1.8, 6.01, 29.17], [-3.24, 5.34, 27.08], [-1.8, 6.0, 24.9], [-3.25, 5.35, 22.71], [-1.81, 6.0, 20.62], [-3.23, 5.39, 18.46], [-6.53, -0.7, 29.17], [-0.51, 5.09, 27.08], [-6.54, -0.7, 24.9], [-0.52, 5.1, 22.72], [-6.53, -0.71, 20.6], [-0.51, 5.13, 18.5], [-0.66, 3.52, 29.17], [-2.09, 2.86, 27.08], [-0.66, 3.52, 24.9], [-2.1, 2.87, 22.7], [-0.66, 3.52, 20.57], [-2.08, 2.9, 18.44]], "largest_force_eV_per_A": 0.063}, "notes_on_the_results": {"warnings": ["The joined cell has rearranged, moving an atom of Pr in Pr by 2.2 Å, and another search could end elsewhere.", "Alone, the slab of Pr has rearranged, moving an atom of Pr by 2.0 Å, much as in the joined cell. Its bare levels are that slab's, and the work is measured against it."]}, "run_times": ["structure search with the learned potential PET-MAD and D3 (106 atoms): 202 s on 16 vCPUs (AMD EPYC).", "r²SCAN+rVV10 relaxation of a slab in our DFT code, 3 runs (78 to 106 atoms): 83 to 1,178 s each on 16 vCPUs (AMD EPYC).", "r²SCAN+rVV10 single point of a slab in our DFT code, 2 runs (78 to 106 atoms): 129 to 248 s each on 16 vCPUs (AMD EPYC).", "r²SCAN+rVV10 relaxation of a slab in our DFT code (28 atoms): 146 s on 16 vCPUs (AMD EPYC).", "r²SCAN+rVV10 single point of a slab in our DFT code (28 atoms): 102 s on 16 vCPUs (AMD EPYC)."]}